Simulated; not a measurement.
{"title": "Selective deposition: MoO₂Cl₂ [dichlorodioxomolybdenum] on a layer of the inhibitor Hacac [acetylacetone (enol)] on amorphous SiO₂ with 4.1 OH per nm²", "layer": {"each_molecule_binds_by": "Hacac → C₅H₇O₂* + H*", "note": "The layer is taken as given here, whether or not it would form and last at a process's temperature."}, "notation": "A star marks what is bound to the surface, and an inhibitor's group is written as its formula in square brackets.", "series": [{"series": "Selective deposition: MoO₂Cl₂ [dichlorodioxomolybdenum] on a layer of Hacac [acetylacetone (enol)] on each surface", "what_changes": "the surface"}, {"series": "Selective deposition: each precursor on a layer of Hacac [acetylacetone (enol)] on amorphous SiO₂ with 4.1 OH per nm²", "what_changes": "the precursor"}, {"series": "Selective deposition: MoO₂Cl₂ [dichlorodioxomolybdenum] on a layer of each inhibitor on amorphous SiO₂ with 4.1 OH per nm²", "what_changes": "the inhibitor"}], "method": {"slab": "The slab was cut from a glass that the learned potential PET-MAD-S 1.6 quenched from the melt, and that r²SCAN+rVV10 relaxed to zero stress. Its lower part is held, and the cut bonds there are capped with H or OH. That potential chose which silanols to condense, and annealed the top, and r²SCAN+rVV10 then chose among several forms. Learned potentials proposed the layer's packing. For this record DFT relaxed all but the 34 held atoms of the slab's 116 (Si₂₉C₅H₂₀O₆₂), in a periodic cell of 12.05 by 12.04 Å at 91° (1.45 nm²) that is 27.5 Å high.", "dft": "Plane-wave PAW DFT, with a cutoff of 540 eV (around which the plane waves fade out), the Γ point alone, Gaussian smearing of 0.01 eV and a dipole correction. Each gas is one molecule in a box, at the same cutoff. Structures were converged on r²SCAN+rVV10's own forces, to 0.05 eV/Å, or at worst 0.1, unless a doubt says otherwise, by our optimiser, in which a learned potential only chooses the next point. Each energy is then a single point with a search for lower electronic states, magnetic ones included. The values in HSE06-D3(BJ), optB88-vdW, rev-vdW-DF2 and ωB97M-V are such single points on r²SCAN+rVV10's structures, and not those methods' own minima or saddles.", "search": "The structures were proposed by the potential PET-MAD (PET-MAD-S 1.6, learned from r²SCAN without spin), with D3(BJ) added. For binding, the whole precursor was dropped on the layer from up to 32 starts, and the lowest were briefly annealed with the layer. A reaction's own start counts as bound too, unless the potential's way in to it has a hump that would hinder it. A lower start behind such a hump is noted, or listed as a reaction if it binds by over 1.8 eV. Each search's energies count from the lowest, in DFT, of a few forms of the layer alone, among them any lower one that it had itself made. These reactions were searched, unless a note says otherwise: up to three sorts with the face itself, at the roomiest places that the layer leaves, and the likeliest of a few sorts of attack on the inhibitor. For each, the precursor was lowered into the layer from up to 32 starts, held with its bonds half made, and annealed. The lowest structures were climbed to saddles, or scanned along those bonds. Where the top was low, the precursor was also drawn back out by stages, to look for a higher point on its way in. DFT then converged the best path's top and its products, but didn't follow the path between them. A saddle has a negative curvature in DFT along the reacting bonds, and may have soft unstable motions besides. Where none was reached, the top is a structure that springs held, without the springs' energy, which can lie above or below the true saddle. Where the way in has a top too, the values are for the one whose free energy at 500 K is estimated to be higher, and each rate takes whichever is higher by its own method and temperature. A second learned potential also annealed some of the best structures, and its structure is used where DFT found that clearly lower. A lower pose or path, or another reaction altogether, may exist.", "states": "All of these are r²SCAN+rVV10's, unless a key names another method. An atom's number is its place in the cell, and a bonded neighbour is any atom within about 1.3 times the sum of the covalent radii, which at a saddle can be a mere contact. Energies count from the surface before the step, with any arriving gas far away. A slab's gap and edges are those of the whole thin slab at its k-points, surface states and underside included, so they aren't the material's own. The dipole is the whole cell's, and is positive where its positive end is on top. The room above a site is the mean distance to the inhibitors' nearest heavy atom from points 1.5, 3 and 4.5 Å above it, each counted up to 6 Å. Positions are those of the precursor and the atoms that hold it, with the vacuum along +z.", "rates": "Rates are by transition-state theory, from each named method's energies on r²SCAN+rVV10's structures, with a value for each temperature. The spread is the range of the methods' logarithms. rev-vdW-DF2 and optB88-vdW are close kin, so their agreement shows little. Gases are ideal, with their translation, rigid rotation, symmetry number and spin. Estimated vibrations come from a rule of ours, which turns a gas's rigid motions into soft vibrations and is fitted to calculated ones, so their prefactors are only typical ones. On 919 calculated states, most of them outside that fit, it misses the free energy's thermal part by 12% on average (about 13-fold in a rate at 280 °C), and by far more with bulky ligands, so it's shifted to match a like calculated state where there is one. Every site is taken to cover 0.2 nm², to match the calculated one, to ignore its neighbours and to trap each molecule that strikes it while it's empty. Desorption follows from that by detailed balance. “At once” marks a constant over kT/h, about 10¹³ s⁻¹, where this theory fails and no spread is given. A reaction's rate is how fast an unreacted site is converted for good, if that were its only reaction. A product can fall back until its by-product leaves, or until a further step uses it up, which is assumed to take a second. Only the time that a site spends unreacted is counted, so a rate can exceed that step's. The rate includes the wait for a molecule, so it can't exceed the collisions, and methods that all reach that limit may still differ on the barrier. Tunnelling, other conformers and a weakly bound molecule's free gliding are left out, so the spread isn't the whole error. These are single steps on an ideal face, and not rates of growth."}, "known_errors": ["This method's transition states missed our check against measurements: r²SCAN+rVV10 put 18 of 19, mostly of small molecules on silicon and metals, lower against the gas than experiments do, and was off by 0.38 eV on average (76% of their mean size, or 3.7 decades in a rate at 250 °C), and rev-vdW-DF2 by 0.30 eV (59%). A second check judged r²SCAN+rVV10's mean errors by pass marks that we fixed beforehand. Its measurements are mostly of small molecules, and its desorptions mostly of weakly bound ones, near 200 K. The 55 free-energy barriers to desorption from metals were 22% off, mostly too high, which passes, but is no better than guessing one value for all (rev-vdW-DF2 was 30% off, mostly too low, and misses). Without Au and Ag r²SCAN+rVV10's error is 32%, which would miss. The 31 on bare oxides and graphite were 18% off, which passes (rev-vdW-DF2 was 29% off, and misses). The 20 prefactors of desorption were 1.5 decades off, mostly too high, which only just passes, but is no better than guessing one value for all. The 16 free-energy barriers to a first reaction on metals were 26% off, mostly too low, which misses (rev-vdW-DF2 was 26% off, mostly too low, and misses). The 14 free-energy barriers to a layer's decomposition on metals were 51% off, mostly too high, which misses, and is no better than guessing one value for all (rev-vdW-DF2 was 50% off, and misses). The worst was four times too high, in a perfect layer that left its fragments no free site, and 3 more layers gave no value. The 10 chances that a precursor reacts at a collision were 4.2 decades off, too high in 8, which misses, and is no better than guessing one value for all (rev-vdW-DF2 was 4.0 decades off, too high in 8, and misses). About half of those references are our estimates from the dose that saturates a face, whereas the calculation is for its best site. The 12 chances that H₂ or CH₄ reacts at a collision with a metal were 1.6 decades off, too high in 12, which passes (rev-vdW-DF2 was 1.0 decades off, too high in 10, and passes). The 43 full layers' densities were 27% off, which misses. On metals the outcome was right for 42 of 43 molecules that react on heating, and 18 of 27 that leave whole, which misses. Another 5 of its slowest cases hadn't ended. No rate was checked for a precursor of Mo, Ru or Hf, on a native oxide, or for any precursor on a layer.", "The layer is one packing in a small periodic cell, on an ideal slab, and a missing molecule repeats in every cell. A real layer has a range of gaps, and boundaries and dirt, and can spread aside to make room. A co-reactant can also change it, as by hydrolysing a silane's remaining ligands. So these numbers don't say whether a real film grows. No barrier in a layer has been checked against a measurement.", "Forty cases on layers were searched again, from another seed and with twice the effort. In r²SCAN+rVV10, 76 bound states moved by 0.06 eV on average (5% of the binding), and three were lower by 0.2 to 0.9 eV. 126 reactions' tops moved by 0.15 eV (13% of their mean distance from the gas's level): 12 were lower by 0.2 to 1.3 eV, and 14 higher by 0.2 to 1.0. So the fastest rate at 250 °C moved over a hundredfold on 17 of 75 faces. Both searches share their potentials and their rules for sites, and can miss the same path.", "Outside the rates, energies are electronic ones, extrapolated to no smearing, with no zero-point, thermal or entropy terms and no spin–orbit coupling. They hold for this slab and coverage, and the slab's size wasn't varied for this case.", "These are calculated steps on ideal slabs, and no forecast of whether or where a film grows, even where the methods agree. A rule that we built on such steps called 22 of 50 published cases of selective deposition rightly (44%), where always saying “no selectivity” gets 25.", "The SiO₂ slab isn't in its lowest form. The values here count from the slab as it was prepared, unless they say otherwise."], "doubts": ["This is one patch of 1.5 nm² of one glass, whose sites differ from each other and from other patches'. It has strained small rings, and hollows about 5 Å deep."], "on_the_full_layer": {"the_layer_alone": {"room_above_the_roomiest_site_Å": 5.6, "gap_eV": {"r²SCAN+rVV10": 3.95, "HSE06-D3(BJ)": 4.84}, "band_edges_from_the_vacuum_eV": {"r²SCAN+rVV10": {"highest_filled": -6.55, "lowest_empty": -2.6}, "HSE06-D3(BJ)": {"highest_filled": -7.08, "lowest_empty": -2.24}}, "dipole_e_Å": 0.46}, "binding": {"value": {"quantity": "adsorption energy of the whole precursor, which is negative where it binds", "eV": {"r²SCAN+rVV10": -0.93, "HSE06-D3(BJ)": -1.08, "optB88-vdW": -1.05, "rev-vdW-DF2": -0.81, "ωB97M-V": -0.93}, "agreement": "The slab's 5 methods with dispersion agree on the sign, and span 0.27 eV, or 29% of r²SCAN+rVV10's value."}, "held_by": "hydrogen bonding of its O to the face's H", "shortest_distances_Å": {"its O to the face's H": 1.96}, "height_of_its_Mo_above_the_undisturbed_layer's_highest_heavy_atom_Å": -2.4, "bader_charge_of_the_bound_molecule_e": 0.0}, "reactions": [{"sort": "exchange of its Cl with the face's O–H", "equation": "O–H* + MoO₂Cl₂ → O–MoO₂Cl* + HCl", "outcome": "DFT converged a saddle, which in the learned potential leads from the whole precursor to the products. On the way in between the inhibitors, the potential found no hump that lay above both its own top of the reaction and a level 1.1 eV under the gas.", "values": [{"quantity": "energy of the saddle, from the layer and the gas apart", "eV": {"r²SCAN+rVV10": -0.33, "HSE06-D3(BJ)": -0.31, "optB88-vdW": -0.33, "rev-vdW-DF2": -0.16, "ωB97M-V": -0.23}, "agreement": "The slab's 5 methods with dispersion agree on the sign, and span 0.17 eV, or 52% of r²SCAN+rVV10's value."}, {"quantity": "barrier, from the bound precursor to the saddle", "eV": {"r²SCAN+rVV10": 0.6, "HSE06-D3(BJ)": 0.77, "optB88-vdW": 0.73, "rev-vdW-DF2": 0.65, "ωB97M-V": 0.71}, "agreement": "The slab's 5 methods with dispersion span 0.17 eV, or 28% of r²SCAN+rVV10's value."}, {"quantity": "reaction energy with all the products on the surface, from the layer and the gas apart", "eV": {"r²SCAN+rVV10": -0.79, "HSE06-D3(BJ)": -0.84, "optB88-vdW": -0.84, "rev-vdW-DF2": -0.64, "ωB97M-V": -0.73}, "agreement": "The slab's 5 methods with dispersion agree on the sign, and span 0.20 eV, or 25% of r²SCAN+rVV10's value."}, {"quantity": "reaction energy with its last product in the gas, from the layer and the gas apart", "eV": {"r²SCAN+rVV10": -0.25, "HSE06-D3(BJ)": -0.27, "optB88-vdW": -0.26, "rev-vdW-DF2": -0.14, "ωB97M-V": -0.29}, "agreement": "The slab's 5 methods with dispersion agree on the sign, and span 0.15 eV, or 60% of r²SCAN+rVV10's value."}], "states": [{"state": "the reaction's top", "energy_eV": -0.33, "lengths_Å": {"H99–Cl121": 1.44, "Mo117–O98": 1.99, "O98–H99": 1.35, "Mo117–O96": 2.41, "Mo117–Cl121": 2.96}, "height_of_its_Mo_above_the_undisturbed_layer's_highest_heavy_atom_Å": -0.9, "bonded_neighbours_Å": {"O96": "H97 0.99, Si72 1.66, Mo117 2.41", "O98": "Si74 1.64, Mo117 1.99", "H99": "Cl121 1.44", "Mo117": "O118 1.67, O119 1.69, O98 1.99, O96 2.41, Cl120 2.29, Cl121 2.96", "Cl121": "H99 1.44, Mo117 2.96"}, "bader_charges_e": {"O96": -1.47, "O98": -1.4, "H99": 0.5, "Mo117": 2.62, "Cl121": -0.54}, "gap_eV": {"r²SCAN+rVV10": 2.99, "HSE06-D3(BJ)": 3.89}, "dipole_e_Å": 0.07}, {"state": "the products on the surface", "energy_eV": -0.79, "lengths_Å": {"H99–Cl121": 1.35, "Mo117–O98": 1.86, "O98–H99": 4.43, "Mo117–O96": 2.58, "Mo117–Cl121": 4.17}, "height_of_its_Mo_above_the_undisturbed_layer's_highest_heavy_atom_Å": -0.9, "bonded_neighbours_Å": {"O96": "H97 0.98, Si72 1.65", "O98": "Si74 1.63, Mo117 1.86", "H99": "Cl121 1.35", "Mo117": "O118 1.68, O119 1.70, O98 1.86, Cl120 2.28", "Cl121": "H99 1.35"}, "bader_charges_e": {"O96": -1.48, "O98": -1.35, "H99": 0.46, "Mo117": 2.63, "Cl121": -0.49}, "gap_eV": {"r²SCAN+rVV10": 3.46, "HSE06-D3(BJ)": 4.3}, "dipole_e_Å": 0.01}, {"state": "the surface without what leaves", "energy_eV": -0.25, "lengths_Å": {"Mo117–O98": 1.87, "Mo117–O96": 2.54}, "height_of_its_Mo_above_the_undisturbed_layer's_highest_heavy_atom_Å": -0.9, "bonded_neighbours_Å": {"O96": "H97 0.98, Si72 1.65, Mo117 2.54", "O98": "Si74 1.63, Mo117 1.87", "Mo117": "O118 1.68, O119 1.70, O98 1.87, O96 2.54, Cl120 2.27"}, "bader_charges_e": {"O96": -1.47, "O98": -1.36, "Mo117": 2.63}, "gap_eV": {"r²SCAN+rVV10": 3.42, "HSE06-D3(BJ)": 4.26}, "dipole_e_Å": 0.0}], "positions_Å": {"the reaction's top": "Si72 8.53 6.32 14.67; Si74 7.10 1.99 14.76; O96 8.71 4.88 15.47; H97 9.67 4.75 15.67; O98 6.82 2.98 16.03; H99 5.91 3.98 16.08; Mo117 7.90 3.81 17.48; O118 7.10 3.16 18.79; O119 9.35 2.95 17.39; Cl120 8.49 5.84 18.36; Cl121 5.42 5.20 16.65"}}, {"sort": "an attack at the O that anchors the inhibitor, with a ligand going to the face's Si", "equation": "[C₅H₇O₂]* + MoO₂Cl₂ → Cl* + [C₅H₇O₂]MoO₂Cl*", "outcome": "DFT converged a saddle, which in the learned potential leads from the whole precursor to the products. On the way in between the inhibitors, the potential found no hump that lay above both its own top of the reaction and a level 1.1 eV under the gas.", "values": [{"quantity": "energy of the saddle, from the layer and the gas apart", "eV": {"r²SCAN+rVV10": 0.49, "HSE06-D3(BJ)": 0.45, "optB88-vdW": 0.4, "rev-vdW-DF2": 0.57, "ωB97M-V": 0.49}, "agreement": "The slab's 5 methods with dispersion agree on the sign, and span 0.17 eV, or 35% of r²SCAN+rVV10's value."}, {"quantity": "barrier, from the bound precursor to the saddle", "eV": {"r²SCAN+rVV10": 1.42, "HSE06-D3(BJ)": 1.53, "optB88-vdW": 1.45, "rev-vdW-DF2": 1.38, "ωB97M-V": 1.43}, "agreement": "The slab's 5 methods with dispersion span 0.15 eV, or 11% of r²SCAN+rVV10's value."}, {"quantity": "reaction energy with all the products on the surface, from the layer and the gas apart", "eV": {"r²SCAN+rVV10": 0.47, "HSE06-D3(BJ)": 0.4, "optB88-vdW": 0.36, "rev-vdW-DF2": 0.53, "ωB97M-V": 0.47}, "agreement": "The slab's 5 methods with dispersion agree on the sign, and span 0.17 eV, or 36% of r²SCAN+rVV10's value."}], "states": [{"state": "the reaction's top", "energy_eV": 0.49, "lengths_Å": {"Mo117–O108": 1.96, "Cl120–Si75": 2.29, "Mo117–Cl120": 3.36, "O108–Si75": 2.6}, "height_of_its_Mo_above_the_undisturbed_layer's_highest_heavy_atom_Å": -0.5, "bonded_neighbours_Å": {"Si75": "O64 1.62, O80 1.66, O73 1.69, O104 1.82, Cl120 2.29", "O108": "C106 1.33, Mo117 1.96", "Mo117": "O118 1.67, O119 1.68, O108 1.96, Cl121 2.25", "Cl120": "Si75 2.29"}, "bader_charges_e": {"Si75": 3.3, "O108": -1.21, "Mo117": 2.56, "Cl120": -0.75}, "gap_eV": {"r²SCAN+rVV10": 3.13, "HSE06-D3(BJ)": 3.98}, "dipole_e_Å": 0.33}, {"state": "the products on the surface", "energy_eV": 0.47, "lengths_Å": {"Mo117–O108": 1.94, "Cl120–Si75": 2.23, "Mo117–Cl120": 3.74, "O108–Si75": 2.77}, "height_of_its_Mo_above_the_undisturbed_layer's_highest_heavy_atom_Å": -0.5, "bonded_neighbours_Å": {"Si75": "O64 1.62, O80 1.66, O73 1.68, O104 1.85, Cl120 2.23", "O108": "C106 1.33, Mo117 1.94", "Mo117": "O118 1.67, O119 1.68, O108 1.94, Cl121 2.25", "Cl120": "Si75 2.23"}, "bader_charges_e": {"Si75": 3.3, "O108": -1.19, "Mo117": 2.56, "Cl120": -0.76}, "gap_eV": {"r²SCAN+rVV10": 2.92, "HSE06-D3(BJ)": 3.78}, "dipole_e_Å": 0.41}]}], "rates": {"celsius": [250, 400, 550], "gas_pressure_Pa": 10, "log10_collisions_with_a_site_per_second": [4.2, 4.2, 4.1], "the_whole_molecule": {"vibrations": "estimated", "entropy_of_adsorption_J_per_mol_K_at_400_C_and_1_bar": -163, "desorption": {"log10_prefactor_per_second_at_400_C": 16.4, "arrhenius_activation_energy_eV_at_400_C": {"r²SCAN+rVV10": 0.78, "rev-vdW-DF2": 0.67, "optB88-vdW": 0.9, "HSE06-D3(BJ)": 0.93, "ωB97M-V": 0.79}, "log10_rate_constant_per_second": {"r²SCAN+rVV10": [8.9, 10.6, 11.6], "rev-vdW-DF2": [10.0, 11.4, 12.3], "optB88-vdW": [7.7, 9.7, 10.9], "HSE06-D3(BJ)": [7.4, 9.5, 10.7], "ωB97M-V": [8.8, 10.5, 11.6], "spread": [2.6, 1.9, 1.6]}}, "log10_share_of_sites_taken_if_it_did_not_react": {"r²SCAN+rVV10": [-4.6, -6.4, -7.5], "rev-vdW-DF2": [-5.8, -7.3, -8.2], "optB88-vdW": [-3.5, -5.5, -6.8], "HSE06-D3(BJ)": [-3.2, -5.3, -6.6], "ωB97M-V": [-4.6, -6.4, -7.5], "spread": [2.6, 2.0, 1.6]}}, "reactions": [{"equation": "O–H* + MoO₂Cl₂ → O–MoO₂Cl* + HCl", "vibrations": "estimated", "over_its_transition_state_from_the_bound_molecule": {"log10_prefactor_per_second_at_400_C": 12.4, "arrhenius_activation_energy_eV_at_400_C": {"r²SCAN+rVV10": 0.6, "rev-vdW-DF2": 0.66, "optB88-vdW": 0.73, "HSE06-D3(BJ)": 0.77, "ωB97M-V": 0.71}, "log10_rate_constant_per_second": {"r²SCAN+rVV10": [6.6, 7.9, 8.7], "rev-vdW-DF2": [6.0, 7.4, 8.3], "optB88-vdW": [5.3, 6.9, 7.9], "HSE06-D3(BJ)": [4.9, 6.6, 7.6], "ωB97M-V": [5.5, 7.0, 8.0], "spread": [1.7, 1.3, 1.1]}}, "log10_reverse_rate_constant_per_second": {"r²SCAN+rVV10": [8.4, 9.5, 10.2], "rev-vdW-DF2": [8.1, 9.2, 10.0], "optB88-vdW": [7.8, 9.0, 9.8], "HSE06-D3(BJ)": [7.7, 8.9, 9.7], "ωB97M-V": [7.9, 9.1, 9.8], "spread": [0.7, 0.6, 0.5]}, "desorption_of_its_by_product": {"log10_prefactor_per_second_at_400_C": 15.1, "arrhenius_activation_energy_eV_at_400_C": {"r²SCAN+rVV10": 0.38, "rev-vdW-DF2": 0.34, "optB88-vdW": 0.42, "HSE06-D3(BJ)": 0.41, "ωB97M-V": 0.29}, "log10_rate_constant_per_second": {"r²SCAN+rVV10": [11.4, 12.2, 12.7], "rev-vdW-DF2": [11.7, 12.5, 13.0], "optB88-vdW": [11.0, 11.9, 12.5], "HSE06-D3(BJ)": [11.1, 12.0, 12.6], "ωB97M-V": [12.3, 12.9, "at once"], "spread": [1.3, 1.0, null]}}, "log10_chance_that_a_colliding_molecule_reacts_before_it_leaves": {"r²SCAN+rVV10": [-2.3, -2.7, -2.9], "rev-vdW-DF2": [-3.9, -4.0, -4.0], "optB88-vdW": [-2.3, -2.8, -3.0], "HSE06-D3(BJ)": [-2.5, -2.9, -3.1], "ωB97M-V": [-3.3, -3.5, -3.6], "spread": [1.6, 1.3, 1.1]}, "log10_rate_per_site_per_second_if_it_were_the_only_reaction": {"r²SCAN+rVV10": [1.9, 1.5, 1.2], "rev-vdW-DF2": [0.3, 0.2, 0.1], "optB88-vdW": [1.9, 1.4, 1.1], "HSE06-D3(BJ)": [1.7, 1.3, 1.1], "ωB97M-V": [0.9, 0.7, 0.5], "spread": [1.6, 1.3, 1.1]}}, {"equation": "[C₅H₇O₂]* + MoO₂Cl₂ → Cl* + [C₅H₇O₂]MoO₂Cl*, where the inhibitor's group is in square brackets", "note": "By r²SCAN+rVV10 at 250 °C its product mostly falls back, so its rate rests on the assumed further step, and would be higher if that is quicker.", "vibrations": "estimated", "over_its_transition_state_from_the_bound_molecule": {"log10_prefactor_per_second_at_400_C": 12.4, "log10_rate_constant_per_second": {"r²SCAN+rVV10": [-1.9, 1.3, 3.3], "rev-vdW-DF2": [-1.5, 1.6, 3.6], "optB88-vdW": [-2.2, 1.0, 3.1], "HSE06-D3(BJ)": [-2.9, 0.5, 2.6], "ωB97M-V": [-1.9, 1.2, 3.3], "spread": [1.4, 1.1, 1.0]}}, "log10_rate_per_site_per_second_if_it_were_the_only_reaction": {"r²SCAN+rVV10": [-19.0, -17.8, -17.0], "rev-vdW-DF2": [-19.5, -18.2, -17.3], "optB88-vdW": [-17.9, -16.9, -16.2], "HSE06-D3(BJ)": [-18.3, -17.3, -16.5], "ωB97M-V": [-19.0, -17.8, -17.0], "spread": [1.6, 1.3, 1.1]}}]}}, "run_times": ["annealing of the layer with the learned potential PET-MAD and D3(BJ) (116 atoms): 843 s on 16 vCPUs (AMD EPYC).", "search for the precursor's poses on the layer with the learned potential PET-MAD and D3(BJ) (121 atoms): 638 s on 16 vCPUs (AMD EPYC).", "search for the precursor's reaction in the layer with the learned potential PET-MAD and D3(BJ), 2 runs (121 atoms): 2,615 to 3,396 s each on 16 vCPUs (AMD EPYC).", "r²SCAN+rVV10 relaxation of a molecule in the DFT code, with the learned potential PET-MAD choosing the steps, 2 runs (2 to 5 atoms): 15 to 22 s each on 8 vCPUs (AMD EPYC).", "r²SCAN+rVV10 single point of a molecule in the DFT code, with a search for lower electronic states, 2 runs (2 to 5 atoms): 16 to 33 s each on 8 vCPUs (AMD EPYC).", "r²SCAN+rVV10 relaxation, with the learned potential PET-MAD choosing the steps, 9 runs (116 to 121 atoms): 24 to 99 s each on 16 vCPUs (AMD EPYC).", "anneals by molecular dynamics, and relaxations with a learned potential, and not DFT, 3 runs (121 atoms): 41 to 127 s each on one shared H100.", "r²SCAN+rVV10 single point, with a search for lower electronic states, 7 runs (116 to 121 atoms): 76 to 150 s each on 16 vCPUs (AMD EPYC).", "r²SCAN+rVV10 search for a saddle in the DFT code, with the learned potential PET-MAD choosing the steps, 3 runs (121 atoms): 80 to 113 s each on 16 vCPUs (AMD EPYC, Intel Xeon).", "rev-vdW-DF2 single point, with a search for lower electronic states (116 atoms): 55 s on 16 vCPUs (AMD EPYC).", "optB88-vdW single point, with a search for lower electronic states (116 atoms): 50 s on 16 vCPUs (AMD EPYC).", "HSE06-D3(BJ) single point, with a search for lower electronic states (116 atoms): 17 s on one H200.", "ωB97M-V single point, with a search for lower electronic states (116 atoms): 36 s on one H100.", "rev-vdW-DF2 single point of a molecule in the DFT code, with a search for lower electronic states, 2 runs (2 to 5 atoms): 15 to 16 s each on 8 vCPUs (AMD EPYC).", "optB88-vdW single point of a molecule in the DFT code, with a search for lower electronic states, 2 runs (2 to 5 atoms): 11 to 15 s each on 8 vCPUs (AMD EPYC).", "HSE06-D3(BJ) single point of a molecule in the DFT code, with a search for lower electronic states, 2 runs (2 to 5 atoms): 14 to 23 s each on 8 vCPUs (AMD EPYC).", "ωB97M-V single point of a molecule in the DFT code, with a search for lower electronic states, 2 runs (2 to 5 atoms): 35 to 38 s each on 8 vCPUs (AMD EPYC).", "rev-vdW-DF2 single points on 6 structures in the DFT code, with a search for lower electronic states (121 atoms): 323 s on 16 vCPUs (AMD EPYC).", "optB88-vdW single points on 6 structures in the DFT code, with a search for lower electronic states (121 atoms): 380 s on 16 vCPUs (AMD EPYC).", "HSE06-D3(BJ) single points on 6 structures in the DFT code, with a search for lower electronic states (121 atoms): 77 s on one H200.", "ωB97M-V single points on 6 structures in the DFT code, with a search for lower electronic states (121 atoms): 172 s on one H200."]}